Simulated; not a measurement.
{"formula": "Ba2AuSb", "space_group": "Fm-3m", "property": "relaxed structure and formation energy", "method": {"name": "r²SCAN+rVV10", "program": "our DFT code", "known_error": "On compounds with a large volume per atom in our tests, it missed measured formation enthalpies by 0.06 eV per atom and volumes by 1.7% on average. Its competing phases and elements may have used one too. Put on one zero, their energies agreed within 0.13 meV per atom in nine of ten, but about one magnetic run in fifty ended in another state."}, "notes": ["A learned potential took the relaxation's first steps, and DFT finished it. No distortion of lower symmetry was looked for, except any that an order of spins or orbitals brings, so the crystal may be unstable against one.", "The values with spin–orbit coupling rest on a further run, with no atom moved. All the others leave it out. In our tests on six compounds, our DFT code and VASP differed by 0.01 eV per atom on average in the coupling's effect on the formation energy.", "The hull is built from a list of measured and predicted phases of these elements, in the same method. Most of those were relaxed by a learned potential and then loosely by DFT, which in a few left the potential's cell as it was.", "In our tests the cohesive energies of 22 transition metals missed by 0.4 eV per atom on average, and a compound carries its elements' errors in proportion.", "The formation energy is relative to bcc Ba, fcc Au and rhombohedral Sb.", "Our list of phases has no other structure of this formula, so none was compared.", "The relaxed crystal is itself among the listed phases, one from the Materials Project.", "Without spin–orbit coupling, a narrow gap in r²SCAN+rVV10 of a compound of Sb, Te, Hg or Tl can be too wide as well as too narrow."], "structure": {"cell": {"a": 8.199}, "sites": [["Ba", "8c", 0.25, 0.25, 0.25], ["Au", "4a", 0, 0, 0], ["Sb", "4b", 0.5, 0.5, 0.5]], "relaxed_in": "r²SCAN+rVV10", "before_relaxation": {"source": "a calculated one from the Open Quantum Materials Database", "space_group": "Fm-3m", "cell": {"a": 8.287}, "sites": [["Ba", "8c", 0.25, 0.25, 0.25], ["Au", "4a", 0, 0, 0], ["Sb", "4b", 0.5, 0.5, 0.5]]}}, "values": {"formation_energy_eV_per_atom": -1.103, "energy_above_hull_meV_per_atom": 13, "cohesive_energy_eV_per_atom": 3.87, "band_gap_eV": 0.87, "gap_is_direct": false, "least_direct_gap_eV": 1.2, "density_g_per_cm3": 7.15, "volume_Å3_per_atom": 34.44, "magnetic_order": "none", "formation_energy_with_spin_orbit_eV_per_atom": -1.082, "band_gap_with_spin_orbit_eV": 0.81, "least_direct_gap_with_spin_orbit_eV": 0.95, "dimensions_of_bonding": 3, "is_polar": false, "nearest_neighbours_Å": {"Ba–Au": 3.55, "Ba–Sb": 3.55}, "neighbours": {"Ba": "4 Sb at 3.55 Å, 4 Au at 3.55 Å and 6 Ba at 4.10 Å", "Au": "8 Ba at 3.55 Å [cube]", "Sb": "8 Ba at 3.55 Å [cube]"}, "lowest_mixture_of_other_formulas": [{"formula": "Ba5AuSb3", "space_group": "P6_3/mcm", "share_of_atoms": 0.75, "formation_energy_eV_per_atom": -1.232, "structure_is_from": "our own calculations"}, {"formula": "BaAu2", "space_group": "P6/mmm", "share_of_atoms": 0.25, "formation_energy_eV_per_atom": -0.771, "structure_is_from": "the Materials Project"}], "energy_above_that_mixture_meV_per_atom": 13}, "notes_on_the_results": {"notes": ["No moments survive from a start with parallel spins.", "The band gap is indirect, from L to a point near k = (0.43, 0.01, 0.01). The least direct gap lies at a point near k = (0.44, 0.01, 0.01). Here k is in the reciprocal axes of the conventional cell."]}, "run_times": {"relaxation_and_ground_state": ["The learned potential PET-MAD, first guess at the structure, which DFT may not use (4 atoms): 10 s on 4 vCPUs (Intel Xeon).", "Our DFT code, r²SCAN+rVV10 single point, 4 runs (4 atoms): from 7 s (4×4×4 k-mesh, spin-polarised) to 8 s (7×7×7 k-mesh) on 4 vCPUs (AMD EPYC), summing to 30 s.", "Our DFT code, r²SCAN+rVV10 relaxation, 2 runs (4 atoms): 9 s (5×5×5 k-mesh, 4 steps) and 10 s (4×4×4 k-mesh, 5 steps) on 4 vCPUs (AMD EPYC).", "Our DFT code, r²SCAN+rVV10 single point with band energies, 6 runs (4 atoms, 4×4×4 k-mesh): from 7 s (bands at 24 k-points) to 10 s (bands at 34 k-points) on 4 vCPUs (AMD EPYC), summing to 47 s.", "Our DFT code, r²SCAN+rVV10+SOC single point with band energies (4 atoms, 4×4×4 k-mesh, bands at 10 k-points): 9 s on 4 vCPUs (AMD EPYC).", "Together these used 7.7 vCPU-minutes."]}}